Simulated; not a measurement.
{"series": "Ga on Zn in ZnTe", "what_changes": "the dopant's concentration, and with it the shape of its ordered array", "about": "These values are gathered from the members' own records, and the series may have further members that aren't given here. A pair of members is compared in the methods that have both. The methods disagree on it if two put it in opposite orders, each by more than any stated margin, and it's otherwise too close to tell if one is within that margin. Signs are counted likewise. A percentage is null where the mean size is within the margin. Agreement between methods doesn't show that they're right.", "quantities": [{"quantity": "free electrons for each dopant, with holes negative", "methods_and_checks": ["Plane-wave PAW calculations in VASP 6.6.1 (our patched build) of ordered supercells with the undoped lattice, on r²SCAN's structures (with rVV10 in a layered host), with no spin–orbit coupling. Our own script unfolds their bands onto the host's."], "members": [{"member": "1.56% of the Zn sites (2.8×10²⁰ cm⁻³)", "note": "In r²SCAN, TASK and LAK it has a moment. In r²SCAN its carriers are neither clearly free nor clearly bound. In r²SCAN and LAK a band edge isn't well defined. In TASK other states lie between the host's edges, so the cell's own gap is narrower.", "TASK": 0.0, "LAK": 0.0}, {"member": "3.12% of the Zn sites (5.6×10²⁰ cm⁻³)", "note": "In r²SCAN, TASK and LAK it has a moment. In r²SCAN its carriers are neither clearly free nor clearly bound. In r²SCAN, TASK and LAK a band edge isn't well defined.", "TASK": 0.0, "LAK": 0.0}, {"member": "6.25% of the Zn sites (1.1×10²¹ cm⁻³)", "note": "In HSE06, r²SCAN, TASK and LAK it has a moment. In HSE06, r²SCAN and LAK its carriers are neither clearly free nor clearly bound. In HSE06, r²SCAN, TASK and LAK a band edge isn't well defined.", "TASK": 0.0}], "agreement": {"margin": 0.15, "LAK against TASK": {"on_each_member's_sign": {"agree": 0, "disagree": 0, "too_close_to_tell": 2}, "on_each_pair's_order": {"agree": 0, "disagree": 0, "too_close_to_tell": 1}, "mean_difference": 0.0, "mean_absolute_difference_as_percent_of_the_mean_size": null, "mean_absolute_difference_in_changes_between_members_as_percent_of_their_mean_size": null}}}, {"quantity": "the gap between the cell's own filled and empty bands, at the undoped lattice, in eV", "methods_and_checks": ["Plane-wave PAW calculations in VASP 6.6.1 (our patched build) of ordered supercells with the undoped lattice, on r²SCAN's structures (with rVV10 in a layered host), with no spin–orbit coupling. Our own script unfolds their bands onto the host's. It's over the k-points that were run, and counts the dopant's own bands. It's negative where they overlap, and isn't given where the carriers are clearly free or a band is partly filled."], "members": [{"member": "1.56% of the Zn sites (2.8×10²⁰ cm⁻³)", "note": "In r²SCAN, TASK and LAK it has a moment. In r²SCAN its carriers are neither clearly free nor clearly bound. In r²SCAN and LAK a band edge isn't well defined. In TASK other states lie between the host's edges, so the cell's own gap is narrower.", "r²SCAN": 0.01, "TASK": 0.356, "LAK": 0.247}, {"member": "3.12% of the Zn sites (5.6×10²⁰ cm⁻³)", "note": "In r²SCAN, TASK and LAK it has a moment. In r²SCAN its carriers are neither clearly free nor clearly bound. In r²SCAN, TASK and LAK a band edge isn't well defined.", "r²SCAN": -0.095, "TASK": 0.248, "LAK": 0.142}, {"member": "6.25% of the Zn sites (1.1×10²¹ cm⁻³)", "note": "In HSE06, r²SCAN, TASK and LAK it has a moment. In HSE06, r²SCAN and LAK its carriers are neither clearly free nor clearly bound. In HSE06, r²SCAN, TASK and LAK a band edge isn't well defined.", "HSE06": 0.193, "r²SCAN": -0.119, "TASK": 0.222, "LAK": 0.109}], "agreement": {"margin": 0.01, "all methods": {"on_each_member's_sign": {"agree": 0, "disagree": 2, "too_close_to_tell": 1}, "on_each_pair's_order": {"agree": 3, "disagree": 0}}, "TASK against r²SCAN": {"on_each_member's_sign": {"agree": 0, "disagree": 2, "too_close_to_tell": 1}, "on_each_pair's_order": {"agree": 3, "disagree": 0}, "mean_difference": 0.343, "mean_absolute_difference_as_percent_of_the_mean_size": 459.8, "mean_absolute_difference_in_changes_between_members_as_percent_of_their_mean_size": 3.9}, "LAK against r²SCAN": {"on_each_member's_sign": {"agree": 0, "disagree": 2, "too_close_to_tell": 1}, "on_each_pair's_order": {"agree": 3, "disagree": 0}, "mean_difference": 0.234, "mean_absolute_difference_as_percent_of_the_mean_size": 313.4, "mean_absolute_difference_in_changes_between_members_as_percent_of_their_mean_size": 7.0}}}, {"quantity": "the lattice's mean linear strain over the dopants' density, in Å³", "methods_and_checks": ["r²SCAN in VASP 6.6.1 (our patched build): the stress of an ordered supercell, relaxed at the undoped lattice, over the host's stiffness. Against measured lattices, for 17 dopants in Si, Ge, diamond, GaAs, GaSb and two oxides, the median error in the strain over the dopants' density was 0.25 Å³, or 9%, with every sign right, which passed our check. In those oxides, Nb's in SrTiO₃ was 1% too large, and Sn's in In₂O₃ 37% too small. It has no layered host."], "members": [{"member": "1.56% of the Zn sites (2.8×10²⁰ cm⁻³)", "note": "In r²SCAN, TASK and LAK it has a moment. In r²SCAN its carriers are neither clearly free nor clearly bound. In r²SCAN and LAK a band edge isn't well defined. In TASK other states lie between the host's edges, so the cell's own gap is narrower.", "r²SCAN": 3.77}, {"member": "3.12% of the Zn sites (5.6×10²⁰ cm⁻³)", "note": "In r²SCAN, TASK and LAK it has a moment. In r²SCAN its carriers are neither clearly free nor clearly bound. In r²SCAN, TASK and LAK a band edge isn't well defined.", "r²SCAN": 3.81}, {"member": "6.25% of the Zn sites (1.1×10²¹ cm⁻³)", "note": "In HSE06, r²SCAN, TASK and LAK it has a moment. In HSE06, r²SCAN and LAK its carriers are neither clearly free nor clearly bound. In HSE06, r²SCAN, TASK and LAK a band edge isn't well defined.", "r²SCAN": 3.74}]}]}